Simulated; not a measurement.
{"formula": "HgCdO2", "space_group": "C2/m", "property": "point defect", "of": {"defect": "Li on Cd's site"}, "method": {"name": "r²SCAN supercell at one k-point, searched from several starting structures in PBEsol, corrected for its size, and set against HSE06's band edges, with the energies of the states that are stable or nearly so from a larger supercell of 128 atoms", "program": "VASP 6.6.1, with our DFT code for the band edges and the permittivity, and pydefect 0.10.1 for the correction", "known_error": "Twenty-four acceptors' levels were 0.26 eV from measured ones on average, and mostly too deep; formation energies were 0.5 eV off for Schottky and Frenkel pairs, nearly all in halides, and a like calculation of neutral oxygen vacancies was 0.8 eV off; those tests had no larger supercell, with which 21 acceptors' error fell from 0.22 to 0.16 eV."}, "notes": ["Charges from +3 to −1 were calculated, in a supercell of 64 atoms whose images lie 10.5 Å apart. There, at one mean-value k-point, away from Γ, VASP relaxed 27 defect structures with PBEsol, and then, with r²SCAN, the best at each charge that the defect held. A relaxation stops, often at its first step in the second functional, once it is predicted to gain under 4 meV more in the first or 8 meV in the second, and that gain is counted. One that runs out of steps may have up to 50 meV left. The size correction (after Kumagai and Oba) uses a static permittivity of 7.7 to 10.9 by axis.", "This Li has no valence electron left to give once the defect's charge is −1, so at +1 the further holes are on the host's atoms. Only the nearest neighbours are listed, so longer bonds may be left out.", "The remaining notes are on the crystal's structure and ground state.", "The gap of an oxide of Zn, Cd, In or tetravalent Sn in r²SCAN is often half the real one."], "caution": "Some of these results are doubtful; see the notes after them.", "structure": {"cell": {"a": 6.036, "b": 3.473, "c": 6.241, "beta": 99.71}, "sites": [["Hg", "2a", 0, 0, 0], ["Cd", "2d", 0, 0.5, 0.5], ["O", "4i", 0.1336, 0, 0.3123]], "relaxed_in": "r²SCAN", "starting_structure": "a calculated one from the Materials Project"}, "values": {"host_band_gap_eV": 1.93, "stable_charges": [-1], "further_charges_may_be_stable": true, "transition_levels": [], "formation_energy_with_fermi_level_at_valence_band_top_eV": {"-1": 2.57}, "formation_energy_with_fermi_level_in_mid_gap_eV": 1.6, "growth_for_these_energies": {"chemical_potentials_from_elements_at_0_K_eV": {"Li": -2.8, "Cd": -1.61}, "in_equilibrium_with": ["elemental Hg", "solid CdO from the Materials Project", "solid Li₂HgO₂ from our own calculations"]}}, "ground_state": {"method": "r²SCAN", "program": "our DFT code", "energy_above_hull_meV_per_atom": 0, "magnetic_order": "none"}, "notes_on_the_results": {"notes": ["The perfect crystal gains by a distortion that a defect or a carrier set off in another calculation, so it is probably unstable at 0 K, and these numbers are for the undistorted form.", "Aligned by the mean electrostatic potential, HSE06's valence-band top lies 0.70 eV below r²SCAN's, and its conduction-band bottom 0.30 eV above r²SCAN's, whose gap is 0.93 eV with the supercell's settings. These values leave out spin–orbit coupling, which widens the ground state's gap by 0.04 eV. Unless it is said below, a deep level stays put while those edges move, so its depth changes by that edge's shift.", "With r²SCAN, VASP also relaxed the states that are stable or nearly so in a larger supercell, of 128 atoms whose images lie 13.9 Å apart, and corrected them likewise. That changed their energies by +0.04 eV at +1 and +0.02 eV at −1. The results include those changes, while the structures and any other state's energy are the first cell's. Counting from the valence-band top, the first cell alone gave (+1/−1) at 0.33 eV. Not all of that is settled.", "At a charge of −1, it has 6 O at 2.22 to 2.29 Å, where Cd had 6 O at 2.32 Å. At a charge of +1, it has 6 O at 2.01 to 2.39 Å, where Cd had 6 O at 2.32 Å, and 2 O atoms have moved 1.0 Å off their sites, and two O have formed a bond of 1.54 Å.", "By these energies the crystal can't form from O₂ at 1000 K and 1 bar (−1.10 eV for O), so the growth that needs the least of that gas is taken, whether or not it is the best.", "At a charge of +1, but for the move of the valence-band top to HSE06's, holes are bound hardly more deeply than in the perfect crystal, if at all, and may lie on the host. So that charge isn't counted. Whether a charge more positive than −1 is stable isn't known, since that turns on an energy that this method can't give.", "These numbers aren't settled, and are only for information. With the Fermi level at the valence-band top, the formation energy came out at 2.25 eV at a charge of +2 and 1.92 eV at +1. Counted from the valence-band top, the runs put the level (+1/−1) at 0.32 eV."]}, "run_times": {"this_property": ["Our DFT code, r²SCAN single point (4 atoms, 147 k-points): 7 s on 4 vCPUs (AMD EPYC).", "Our DFT code, HSE06 single point (4 atoms, 256 k-points): 23 s on 16 vCPUs (AMD EPYC).", "Our DFT code, r²SCAN single point with band energies (4 atoms, 288 k-points, bands at 4 k-points): 6 s on 4 vCPUs (AMD EPYC).", "Our DFT code, r²SCAN DFPT Γ-point phonons, permittivity and Born charges with their ground state (4 atoms, 324 k-points, further k-points of its own for the field's response): 33 s on 16 vCPUs (Intel Xeon).", "pydefect, finite-size charge corrections, 30 runs: 2 to 3 s each on 4 vCPUs (AMD EPYC), summing to 76 s.", "Its runs, timed or not, include those on the perfect crystal, and any on an element, but not those behind its hull of competing phases."]}}